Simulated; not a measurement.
{"formula": "HoErAg2Se4", "space_group": "Cmm2", "property": "relaxed structure and formation energy", "method": {"name": "r²SCAN", "program": "our DFT code", "known_error": "On compounds of trivalent lanthanides with 4f in the core in our tests, it missed measured volumes by 1.5% and five formation enthalpies by 0.1 eV per atom on average. Its competing phases and elements may have used any of our builds. Put on one zero, their energies agreed within 0.13 meV per atom in nine of ten, but about one magnetic run in fifty ended in another state."}, "notes": ["A learned potential took the relaxation's first steps, and DFT finished it. No distortion of lower symmetry was looked for, except any that an order of spins or orbitals brings, so the crystal may be unstable against one.", "The hull is built from a list of measured and predicted phases of these elements, in the same method. Most of those were relaxed by a learned potential and then loosely by DFT, which in a few left the potential's cell as it was.", "A label such as Se1 counts that element's sites, in the structure's order.", "Our list of phases has no other structure of this formula, so none was compared.", "Ho and Er are calculated as trivalent, with their 4f electrons held in the core, so those moments and levels are left out. Their PAW files are pslibrary's, regenerated with an added f projector that was set by agreement with VASP.", "Holding 4f in the core leaves false steps in formation energy from one lanthanide to the next. The energy above the hull mostly cancels these steps. A frozen 4f shell overstates the lanthanides' contraction. In our r²SCAN tests against measured cells, insulators' volumes were typically 2% too large with Pr or Nd and 1 to 2% too small with Dy to Tm, against 0.5% too large with Y, La or Lu.", "r²SCAN puts Cu's and Ag's filled d levels too high, so such a compound's gap is typically 0.6 to 1.1 eV too narrow, and can close."], "values": {"formation_energy_eV_per_atom": -1.429, "energy_above_hull_meV_per_atom": 0, "band_gap_eV": 1.38, "gap_is_direct": true, "least_direct_gap_eV": 1.38, "density_g_per_cm3": 7.46, "volume_Å3_per_atom": 24.05, "magnetic_order_without_4f_moments": "none", "dimensions_of_bonding": 3, "is_polar": true, "nearest_neighbours_Å": {"Ag–Se": 2.7, "Er–Se": 2.83, "Ho–Se": 2.84}, "neighbours": {"Ag": "4 Se at 2.70 Å [AgSe₄, with angles of 101 and 128°]", "Ho": "6 Se (2 at 2.84, 2 at 2.86 and 2 at 2.89 Å) [HoSe₆ octahedron, angles 84 to 95°]", "Er": "6 Se (2 at 2.83, 2 at 2.85 and 2 at 2.88 Å) [ErSe₆ octahedron, angles 83 to 96°]", "Se1": "2 Ag at 2.70 Å, 2 Ho at 2.84 and 2.89 Å and 1 Er at 2.85 Å", "Se2": "2 Ag at 2.70 Å, 2 Er at 2.83 and 2.88 Å and 1 Ho at 2.86 Å"}, "shortest_distances_of_other_pairs_Å": {"Ag–Ho": 3.49, "Ag–Er": 3.49}, "lowest_mixture_of_other_formulas": [{"formula": "ErAgSe2", "space_group": "P-42_1m", "share_of_atoms": 0.5, "formation_energy_eV_per_atom": -1.424, "structure_is_by_analogy": true}, {"formula": "HoAgSe2", "space_group": "P-42_1m", "share_of_atoms": 0.5, "formation_energy_eV_per_atom": -1.432, "structure_is_by_analogy": true}], "energy_above_that_mixture_meV_per_atom": -1}, "structure": {"cell": {"a": 9.526, "b": 9.523, "c": 4.241}, "sites": [["Ag", "4c", 0.25, 0.25, 0], ["Ho", "2a", 0, 0, 0.2116], ["Er", "2b", 0, 0.5, 0.7864], ["Se", "4d", 0.2023, 0, 0.7195], ["Se", "4e", 0, 0.2991, 0.2783]], "relaxed_in": "r²SCAN", "before_relaxation": {"source": "a calculated one from the Open Quantum Materials Database", "space_group": "Cmm2", "cell": {"a": 9.52, "b": 9.523, "c": 4.297}, "sites": [["Ag", "4c", 0.25, 0.25, 0], ["Ho", "2a", 0, 0, 0.2039], ["Er", "2b", 0, 0.5, 0.7961], ["Se", "4d", 0.202, 0, 0.7172], ["Se", "4e", 0, 0.2984, 0.2829]]}}, "notes_on_the_results": {"notes": ["Through its 4 Se, Ag shares edges with 2 Ho and 2 Er, and corners with 4 Ag (Ag–Se–Ag 124°), 2 Ho and 2 Er. Through its 6 Se, Ho shares edges with 4 Ag and 2 Ho, and corners with 4 Ag and 8 Er. Through its 6 Se, Er shares edges with 4 Ag and 2 Er, and corners with 4 Ag and 8 Ho.", "The formation energy is relative to fcc Ag, hcp Ho (taken without spin, though weak 5d moments would lower that metal by about 20 meV per atom in r²SCAN with 4f frozen), hcp Er (taken without spin, though weak 5d moments would lower that metal by about 20 meV per atom in r²SCAN with 4f frozen) and trigonal Se.", "The ErAgSe₂ in the mixture lies 6 meV per atom below a measured form, which is in space group P2_12_12_1 (COD 2106761).", "No moments survive from a start with parallel spins.", "The band gap is direct, at Γ."]}, "run_times": {"relaxation_and_ground_state": ["The learned potential PET-OMat, first guess at the structure, which DFT may not use (8 atoms): 10 s on 4 vCPUs (AMD EPYC).", "Our DFT code, r²SCAN single point, 2 runs (8 atoms): 19 s (48 k-points, spin-polarised) and 24 s (192 k-points) on 4 vCPUs (Intel Xeon).", "Our DFT code, r²SCAN relaxation (8 atoms, 48 k-points, 6 steps): 23 s on 4 vCPUs (Intel Xeon).", "Our DFT code, r²SCAN single point with band energies, 2 runs (8 atoms, 48 k-points): 9 s (bands at 4 k-points) and 24 s (bands at 68 k-points) on 4 vCPUs (Intel Xeon).", "Together these used 7.3 vCPU-minutes."]}}